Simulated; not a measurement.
{"reaction": "[Cu(H₂O)₄]⁺ + C₂H₈N₂ ⇌ [Cu(C₂H₈N₂)(H₂O)]⁺ + 3 H₂O", "what": "Binding of C₂H₈N₂, to give Cu(I) with 1 × ethylenediamine, at a net charge of +1", "ligand": {"name": "ethylenediamine", "as_a_neutral_molecule": "C₂H₈N₂", "SMILES_without_its_movable_protons,_and_with_its_donors_numbered": "[NH2:1]CC[NH2:2]"}, "about": "An equilibrium in water at 25 °C and infinite dilution, of the sort that decides what wet etches, cleans and polishes dissolve and keep in solution. A complex here has one central atom, and is given in its lowest form found, with whatever number of bound waters that has. Ions and ligands are crossed to fill series, so many of these species would really precipitate, polymerise or react further, or form too slowly to be seen, and none of that is considered.", "series": ["Binding of C₂H₈N₂, to give M(I) with 1 × ethylenediamine, at a net charge of +1", "Binding of L, with a charge of 0, to give Cu(I) with 1 × L, at a net charge of +1", "Binding of C₂H₈N₂, to give Cu(I) with n × ethylenediamine, at a net charge of +1"], "method": {"solvent": "There are two models of the water, both inside a continuum. The fuller one gives each solute 12 explicit outer waters, beyond any that are bound to its centre. The other has no outer waters. The continuum has no hydrogen bonds, and hydrates small or highly charged ions too weakly, so without outer waters a reaction that neutralises charge is often too favourable by many powers of ten.", "structures": "The learned potential OrbMol-v2, with a cheap continuum and corrections from DFT, searched the number of bound waters, the donors, the protons' places, the shape and the conformation. The lowest forms were then relaxed in B3LYP-D4 by PySCF, in C-PCM water with SMD's radii, with def2-SVP on H to F, def2-TZVP on heavier atoms (less the main groups' f functions), and diffuse functions on N, chalcogens and halogens. They were ranked by their free energy in ωB97M-V, the main method, less 8 kJ/mol for each bound water, which is our estimate of its gain from outer waters. The lowest was given outer waters, as were any close second and any likely form with one or two more bound waters, which may last only among outer ones. The lowest of those was then taken, by that method and the potential's vibrations, or by DFT's own where those were in doubt. It's used in every method. The model with no outer waters uses the form from which that cluster was begun, which needn't be its own lowest. Except under its clusters, a species is described below as it is with no outer waters.", "outer_waters": "The learned potential searched about 250 arrangements of the outer waters on that form, and B3LYP-D4 relaxed the whole of the likeliest cluster in which the solute keeps its protons and ligands. Its vibrations are from one-sided differences of DFT's forces, less the potential's estimate of their anharmonic error. A solute X has the chemical potential of X(H₂O)₁₂, less that of (H₂O)₁₂ at a twelfth of the liquid's concentration. One minimum so stands for the liquid's many arrangements. Bound waters may come off as it relaxes, which leaves more than 12 outer ones, and those further ones are subtracted at water's own chemical potential. The solute's conformation isn't searched again among the waters, so it may keep an inner hydrogen bond that they would really open. A free ligand, or an ion with only water's ligands, usually has the mean of two or three independent searches. Any CCSD(T) value with outer waters is ωB97M-V's, plus what CCSD(T) changes in the reaction without them, in which each proton is for this counted as H₃O⁺ less H₂O. There is none if a species has another form among the waters.", "free_energies": "All methods share the terms for nuclear motion: a rigid rotor with B3LYP-D4's unscaled harmonic vibrations, from differences of its forces, with Grimme's free-rotor entropy for modes under about 100 cm⁻¹. Small imaginary wavenumbers, which waters' nearly free turns often give, count as real. The terms include the spin's multiplicity and the symmetry number, which for a complex and its clusters is that of its donors on the nearest ideal polyhedron, halved if it's chiral and its ligand isn't. A linear complex has the whole molecule's, if that is larger. Other forms, conformers and orbital degeneracy aren't counted. Solutes are at 1 mol/L, and water is the pure liquid.", "energies": "Final energies are single points by PySCF, in the def2-TZVPD basis with density fitting, in SMD's continuum of water at 25 °C, with SMD18's radii for Br and I and at least 2 Å for each metal. Elements past Kr have def2's scalar-relativistic core potentials, and there is no other relativity, no spin–orbit coupling and no counterpoise correction. The second continuum is C-PCM, with 1.2 times the van der Waals radii (1.32 Å for H, and at least 2.4 Å for metals) and no surface tensions. The values in a vacuum are on the same structures. There most ions with two or more negative charges don't bind their last electrons, which only the basis holds in. CCSD(T) is a composite estimate of its basis limit in a vacuum, with ωB97M-V's solvation energy added: Hartree–Fock in quadruple zeta, MP2's correlation extrapolated from triple and quadruple zeta (both by PySCF), and Psi4's DLPNO-CCSD(T) less its local MP2 in triple zeta, with its normal cut-offs, but for a tight one on pairs and looser ones on triples. The bases are jun-cc-pV(n+d)Z for H, B to F and Al to Cl, cc-pwCVnZ for the d block, and aug-cc-pwCVnZ less its highest diffuse shell for the heavier p block, with core potentials from Cu on. The d block's outer cores and the heavier p block's d shells are correlated, and other cores are frozen. On 14 small reactions of ours, the local approximation was 0.014 eV (0.6% of their mean size) from canonical CCSD(T) on average, and at most 0.04 eV (3%), and bound every complex a little too weakly.", "water": "With outer waters, a water molecule's chemical potential is the step from (H₂O)₁₂ to (H₂O)₁₃, by the means of about 16 searches of each. Without them, it's that of one molecule in the continuum, at 55.34 mol/L.", "properties": "Charges, spins and Wiberg's bond orders are of ωB97M-V's orbitals in SMD, in intrinsic atomic orbitals that are built on the free atoms' Hartree–Fock orbitals. The frontier levels are that calculation's too, where the lowest empty one is often a diffuse state, and the dipole is about the centre of mass.", "tests": "Of 464 species that were searched again with twice the starts, 13 came out over 14 kJ/mol lower with outer waters, which is 2.5 powers of ten in a constant, and 13 as much higher. The largest fall was 25 kJ/mol. Of 925 searches of outer waters on ions that had several, 1 ended over 25 kJ/mol above their middle one, or the lower of two. Such a stray is left out, but wouldn't be noticed in a complex with a ligand, which nearly always has only one. In 189 reactions with no outer waters, ωB97M-V/def2-QZVPPD was 2.9 kJ/mol from the main method on average (4.2% of their free energies' mean size). In 189 reactions with no outer waters, ωB97M-V by Psi4 was 0.9 kJ/mol from the main method on average (1.3% of their free energies' mean size).", "runs": "The runs below include those on rival forms, whose warnings needn't apply to the forms that are used."}, "doubts": ["Some of these results are doubtful; see the notes after them."], "results": [{"model": "with 12 outer waters", "equation": "[Cu(H₂O)₄]⁺ + C₂H₈N₂ ⇌ [Cu(C₂H₈N₂)(H₂O)]⁺ + 3 H₂O", "known_error": "Against 553 binding constants that were measured, or follow from measured constants, ωB97M-V's values with 12 outer waters were 2.5 powers of ten off on average (50% of their mean size), with a mean error of +1.8. The other methods' average misses were: PBE0-D3(BJ) 3.3, r²SCAN-D4 2.9, CCSD(T) 2.5 (on 131). Between like-charged cases that differ only in the ion or the ligand, the 2741 changes were off by 67% of their measured mean size, and 92% of the 1754 of a power of ten or more had the right sign. Within one oxidation state, the 2708 changes were off by 67% of their measured mean size, and 92% of the 1736 of a power of ten or more had the right sign. The check of ωB97M-V, whose marks were 2 powers of ten, 50% and 85%, was missed. For the 172 with a ligand that we class, like this one, as binding by two donors, the mean error was +2.3, with a standard deviation of 1.8. For the 8 with this case's charges, the mean error was +0.3, with a standard deviation of 1.5. For the 5 with this ion, the mean error was −1.1, with a standard deviation of 1.3. For the 21 with this ligand, the mean error was +2.8, with a standard deviation of 1.6.", "scatter": "Independent searches of one solute's outer waters scatter by about 6 kJ/mol, which here is a standard deviation of about 1.4 in the value.", "log₁₀ K of binding": {"ωB97M-V": 7.7, "PBE0-D3(BJ)": 8.1, "r²SCAN-D4": 7.7, "CCSD(T)": 10.3}, "agreement": "The 4 methods agree in sign, and span 2.6, or 34% of ωB97M-V's value. They share the structures and the model of the water, whose errors aren't in that spread."}, {"model": "with no outer waters", "equation": "[Cu(H₂O)₄]⁺ + C₂H₈N₂ ⇌ [Cu(C₂H₈N₂)(H₂O)]⁺ + 3 H₂O", "known_error": "Against 553 binding constants that were measured, or follow from measured constants, ωB97M-V's values with no outer waters were 9.3 powers of ten off on average (185% of their mean size), with a mean error of +9.3. The other methods' average misses were: PBE0-D3(BJ) 10.0, r²SCAN-D4 10.1, LC-ωPBE-D3(BJ) 10.4, CCSD(T) 9.1 (on 188). Between like-charged cases that differ only in the ion or the ligand, the 2741 changes were off by 121% of their measured mean size, and 93% of the 1754 of a power of ten or more had the right sign. Within one oxidation state, the 2708 changes were off by 120% of their measured mean size, and 93% of the 1736 of a power of ten or more had the right sign. The check of ωB97M-V, whose marks were 2 powers of ten, 50% and 85%, was missed. For the 172 with a ligand that we class, like this one, as binding by two donors, the mean error was +9.8, with a standard deviation of 4.6. For the 8 with this case's charges, the mean error was +3.2, with a standard deviation of 1.3. For the 5 with this ion, the mean error was +1.9, with a standard deviation of 2.8. For the 21 with this ligand, the mean error was +5.5, with a standard deviation of 1.2.", "log₁₀ K of binding": {"ωB97M-V": 11.9, "PBE0-D3(BJ)": 13.0, "r²SCAN-D4": 12.9, "LC-ωPBE-D3(BJ)": 14.7, "CCSD(T)": 14.5}, "agreement": "The 5 methods agree in sign, and span 2.8, or 24% of ωB97M-V's value. They share the structures and the model of the water, whose errors aren't in that spread.", "in_another_continuum": {"ωB97M-V in C-PCM": 12.9}}], "free_energy's_parts_kJ_per_mol": {"ωB97M-V energy in a vacuum": -44.0, "ωB97M-V SMD solvation": -4.0, "B3LYP-D4 nuclear motion, with spin and symmetry": -20.0, "total with no outer waters": -68.0, "ωB97M-V change to the model with outer waters": 24.1, "total with 12 outer waters": -43.9}, "species": [{"species": "[Cu(H₂O)₄]⁺", "spin": "singlet", "coordination_number": 4, "shape": "tetrahedral", "bonds_to_the_centre": [{"donor": "H₂O", "B3LYP-D4_lengths_Å": [2.13, 2.135, 2.158, 2.171], "ωB97M-V_bond_orders": [0.12, 0.11, 0.1, 0.1]}], "ωB97M-V_charges_e": {"Cu": 0.76, "H₂O, on average": 0.06}, "most_positive_proton": {"on": "O", "ωB97M-V_charge_e": 0.43, "B3LYP-D4_bond_length_Å": 0.97}, "ωB97M-V_levels_eV": {"highest filled": -8.526, "lowest empty": 0.333}, "ωB97M-V_dipole_D": 4.19, "ωB97M-V_SMD_solvation_energy_kJ_per_mol": -285.2, "CCSD_T1_diagnostic": 0.0129, "B3LYP-D4_zero_point_energy_kJ_per_mol": 247.7, "B3LYP-D4_symmetric_stretch_of_the_bonds_to_the_centre_cm⁻¹": 277, "symmetry_number": 12, "searched": {"relaxations by the learned potential": 264, "constitutions ranked by DFT": 9, "forms that DFT began to relax": 6}, "other_forms": [{"form": "[Cu(H₂O)₃]⁺", "spin": "singlet", "shape": "T-shaped", "donors": {"H₂O": 3}, "free_energy_above_it_with_no_outer_waters_kJ_per_mol": {"ωB97M-V": -3.2, "PBE0-D3(BJ)": -3.8, "r²SCAN-D4": -4.4, "LC-ωPBE-D3(BJ)": -6.5}}, {"form": "[Cu(H₂O)₂]⁺", "spin": "singlet", "shape": "linear", "donors": {"H₂O": 2}, "free_energy_above_it_with_no_outer_waters_kJ_per_mol": {"ωB97M-V": -0.9, "PBE0-D3(BJ)": -2.3, "r²SCAN-D4": 0.8, "LC-ωPBE-D3(BJ)": -6.2}}], "forms_compared_with_outer_waters": {"about": "Each is from its own search, and as DFT left it. Their free energies are by ωB97M-V and the learned potential's vibrations, and are unsure by about 10 kJ/mol. ", "forms": [{"form": "[Cu(H₂O)₄]⁺", "spin": "singlet", "shape": "tetrahedral", "donors": {"H₂O": 4}, "free_energy_kJ_per_mol": 0}, {"form": "[Cu(H₂O)₃]⁺", "spin": "singlet", "shape": "trigonal planar", "donors": {"H₂O": 3}, "free_energy_kJ_per_mol": 6}]}, "its_clusters_with_outer_waters": [{"hydrogen_bonds_given_to_the_outer_waters": 8, "hydrogen_bonds_taken_from_them": 4, "ωB97M-V_charge_on_them_e": 0.31, "B3LYP-D4_bonds_to_the_centre_Å": {"H₂O": [2.062, 2.175, 2.176, 2.201]}, "ωB97M-V_chemical_potential_less_that_with_no_outer_waters_kJ_per_mol": -1.8}, {"hydrogen_bonds_given_to_the_outer_waters": 8, "hydrogen_bonds_taken_from_them": 4, "ωB97M-V_charge_on_them_e": 0.32, "B3LYP-D4_bonds_to_the_centre_Å": {"H₂O": [2.064, 2.183, 2.183, 2.208]}, "ωB97M-V_chemical_potential_less_that_with_no_outer_waters_kJ_per_mol": -3.8}]}, {"species": "C₂H₈N₂", "spin": "singlet", "most_positive_proton": {"on": "N", "ωB97M-V_charge_e": 0.289, "B3LYP-D4_bond_length_Å": 1.022}, "ωB97M-V_most_negative_donor's_charge_e": -0.72, "ωB97M-V_levels_eV": {"highest filled": -8.885, "lowest empty": 1.43}, "ωB97M-V_dipole_D": 0.48, "ωB97M-V_SMD_solvation_energy_kJ_per_mol": -39.3, "CCSD_T1_diagnostic": 0.0093, "B3LYP-D4_zero_point_energy_kJ_per_mol": 288.7, "symmetry_number": 2, "searched": {"relaxations by the learned potential": 132, "constitutions ranked by DFT": 1, "forms that DFT began to relax": 5}, "its_clusters_with_outer_waters": [{"hydrogen_bonds_given_to_the_outer_waters": 0, "hydrogen_bonds_taken_from_them": 2, "ωB97M-V_charge_on_them_e": -0.24, "ωB97M-V_chemical_potential_less_that_with_no_outer_waters_kJ_per_mol": 13.5}, {"hydrogen_bonds_given_to_the_outer_waters": 1, "hydrogen_bonds_taken_from_them": 2, "ωB97M-V_charge_on_them_e": -0.2, "ωB97M-V_chemical_potential_less_that_with_no_outer_waters_kJ_per_mol": 15.6}, {"hydrogen_bonds_given_to_the_outer_waters": 1, "hydrogen_bonds_taken_from_them": 2, "ωB97M-V_charge_on_them_e": -0.24, "ωB97M-V_chemical_potential_less_that_with_no_outer_waters_kJ_per_mol": 13.2}]}, {"species": "[Cu(C₂H₈N₂)(H₂O)]⁺", "spin": "singlet", "coordination_number": 3, "shape": "distorted trigonal planar", "bonds_to_the_centre": [{"donor": "amine N of C₂H₈N₂", "B3LYP-D4_lengths_Å": [2.081, 2.1], "ωB97M-V_bond_orders": [0.17, 0.16]}, {"donor": "H₂O", "B3LYP-D4_lengths_Å": [2.002], "ωB97M-V_bond_orders": [0.16]}], "ωB97M-V_charges_e": {"Cu": 0.72, "C₂H₈N₂": 0.19, "H₂O": 0.09}, "most_positive_proton": {"on": "O", "ωB97M-V_charge_e": 0.438, "B3LYP-D4_bond_length_Å": 0.971}, "ωB97M-V_levels_eV": {"highest filled": -8.299, "lowest empty": 0.581}, "ωB97M-V_dipole_D": 1.74, "ωB97M-V_SMD_solvation_energy_kJ_per_mol": -236.1, "CCSD_T1_diagnostic": 0.0146, "B3LYP-D4_zero_point_energy_kJ_per_mol": 362.5, "symmetry_number": 2, "searched": {"relaxations by the learned potential": 528, "constitutions ranked by DFT": 28, "forms that DFT began to relax": 13}, "other_forms": [{"form": "[Cu(C₂H₈N₂)(H₂O)₂]⁺", "spin": "singlet", "shape": "tetrahedral", "donors": {"amine N of C₂H₈N₂": 2, "H₂O": 2}, "free_energy_above_it_with_no_outer_waters_kJ_per_mol": {"ωB97M-V": 9.8, "PBE0-D3(BJ)": 10.9, "r²SCAN-D4": 7.3, "LC-ωPBE-D3(BJ)": 12.6}}, {"form": "[Cu(C₂H₈N₂)(H₂O)₂]⁺", "spin": "singlet", "shape": "T-shaped", "donors": {"amine N of C₂H₈N₂": 1, "H₂O": 2}, "free_energy_above_it_with_no_outer_waters_kJ_per_mol": {"ωB97M-V": 28.4, "PBE0-D3(BJ)": 23.3, "r²SCAN-D4": 19.6, "LC-ωPBE-D3(BJ)": 31.3}}], "B3LYP-D4_harmonic_wavenumbers_cm⁻¹": "24 70 120 145 214 253 276 344 394 423 451 494 565 592 864 876 954 983 996 1061 1091 1109 1266 1296 1332 1382 1413 1456 1463 1580 1584 1587 3041 3047 3094 3107 3485 3486 3557 3558 3753 3823", "B3LYP-D4_atoms_Å": "Cu 0.000 0.000 0.000; N -1.733 -0.798 -0.878; C -2.622 0.362 -1.101; C -1.807 1.567 -1.565; N -0.729 1.856 -0.595; H -2.209 -1.516 -0.329; H -1.493 -1.236 -1.771; H -3.116 0.597 -0.145; H -3.410 0.145 -1.841; H -1.337 1.343 -2.535; H -2.477 2.431 -1.708; H -1.108 2.352 0.216; H -0.033 2.480 -1.006; O 1.613 -0.772 0.900; H 2.068 -0.192 1.531; H 1.476 -1.611 1.371", "forms_compared_with_outer_waters": {"about": "Each is from its own search, and as DFT left it. Their free energies are by ωB97M-V and the learned potential's vibrations, and are unsure by about 10 kJ/mol. ", "forms": [{"form": "[Cu(C₂H₈N₂)(H₂O)]⁺", "spin": "singlet", "shape": "T-shaped", "donors": {"amine N of C₂H₈N₂": 2, "H₂O": 1}, "free_energy_kJ_per_mol": 0}, {"form": "[Cu(C₂H₈N₂)(H₂O)₂]⁺", "spin": "singlet", "shape": "tetrahedral", "donors": {"amine N of C₂H₈N₂": 2, "H₂O": 2}, "free_energy_kJ_per_mol": 2}]}, "its_clusters_with_outer_waters": [{"hydrogen_bonds_given_to_the_outer_waters": 5, "hydrogen_bonds_taken_from_them": 1, "ωB97M-V_charge_on_them_e": 0.21, "B3LYP-D4_bonds_to_the_centre_Å": {"amine N of C₂H₈N₂": [2.006, 2.2], "H₂O": [1.985]}, "ωB97M-V_chemical_potential_less_that_with_no_outer_waters_kJ_per_mol": 8.3}], "the_first_cluster's_B3LYP-D4_atoms_Å": "Cu 0.000 0.000 0.000; N -1.848 -0.573 -0.529; C -2.632 0.645 -0.818; C -1.791 1.653 -1.601; N -0.541 1.943 -0.879; H -2.287 -1.117 0.219; H -1.806 -1.181 -1.357; H -2.938 1.089 0.143; H -3.550 0.414 -1.385; H -1.528 1.225 -2.581; H -2.395 2.558 -1.787; H -0.711 2.561 -0.080; H 0.131 2.414 -1.485; O 1.797 -0.198 0.819; H 1.986 0.625 1.344; H 1.826 -0.938 1.483; O 0.685 -3.410 -1.205; H 1.467 -2.802 -1.269; H 1.015 -4.281 -1.473; O 1.092 -0.071 4.272; H 1.277 -0.214 5.212; H 1.348 -0.905 3.808; O -0.612 2.897 2.069; H -0.787 3.634 2.674; H 0.334 2.657 2.224; O -2.435 -1.941 2.204; H -2.065 -1.088 2.528; H -1.657 -2.471 1.925; O 4.144 3.416 3.033; H 4.974 2.915 2.988; H 4.143 3.803 3.923; O 1.915 1.885 2.503; H 2.718 2.412 2.728; H 1.734 1.297 3.272; O -1.453 0.461 3.243; H -0.595 0.255 3.677; H -1.279 1.305 2.772; O 1.715 -2.172 2.643; H 1.001 -2.747 2.248; H 2.494 -2.736 2.754; O -1.342 -2.497 -2.868; H -0.622 -2.868 -2.305; H -1.988 -3.215 -2.948; O 2.761 -1.631 -1.364; H 2.591 -1.035 -0.603; H 3.631 -2.022 -1.192; O -0.237 -3.503 1.409; H 0.059 -3.489 0.467; H -0.356 -4.453 1.643; O -0.571 -6.168 2.068; H -1.507 -6.422 2.107; H -0.225 -6.384 2.949"}], "notes_on_the_results": {"doubts": ["C₂H₈N₂: In a cluster with outer waters: It has an imaginary wavenumber of 102i cm⁻¹, which was counted as real, so it may not be a minimum."]}, "run_times": ["a search by a learned potential (OrbMol-v2, with a cheap continuum), with single points by B3LYP-D4 in C-PCM water in PySCF, 4 runs (3 to 22 atoms): 18 to 247 s each on 8 vCPUs (AMD EPYC).", "relaxation of the likeliest forms by B3LYP-D4 in C-PCM water, in PySCF, 3 runs (3 to 13 atoms): 17 to 305 s each on 4 vCPUs (AMD EPYC).", "a search by a learned potential (OrbMol-v2, with a cheap continuum), with single points and forces by B3LYP-D4 in C-PCM water in PySCF, 3 runs (13 to 22 atoms): 83 to 340 s each on 8 vCPUs (AMD EPYC).", "vibrations by B3LYP-D4 in C-PCM water, in PySCF, 5 runs (3 to 13 atoms): 5 to 208 s each on 4 vCPUs (AMD EPYC).", "def2-TZVPD single points in PySCF, in four functionals in SMD water, and in ωB97M-V also in C-PCM and a vacuum, 14 runs (3 to 19 atoms): 11 to 356 s each on 4 vCPUs (AMD EPYC, Intel Xeon).", "a search of outer waters by a learned potential (OrbMol-v2, with a cheap continuum), 9 runs (46 to 55 atoms): 456 to 1,012 s each on 32 vCPUs (AMD EPYC, Intel Xeon).", "relaxation with outer waters by B3LYP-D4 in C-PCM water, in PySCF, 9 runs (46 to 55 atoms): 387 to 1,024 s each on 16 vCPUs (AMD EPYC, Intel Xeon).", "def2-TZVPD single points in PySCF, in three functionals in SMD water, 9 runs (46 to 55 atoms): 549 to 1,739 s each on 16 vCPUs (AMD EPYC, Intel Xeon).", "vibrations with outer waters by B3LYP-D4 in C-PCM water, in PySCF, 9 runs (48 to 52 atoms): 1,102 to 1,642 s each on 32 vCPUs (AMD EPYC, Intel Xeon).", "relaxation of the likeliest forms by B3LYP-D4 in C-PCM water, in PySCF, 2 runs (22 atoms): 314 to 516 s each on 8 vCPUs (Intel Xeon).", "vibrations by B3LYP-D4 in C-PCM water, in PySCF, 3 runs (16 to 19 atoms): 169 to 279 s each on 16 vCPUs (AMD EPYC, Intel Xeon)."]}